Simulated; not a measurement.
{"formula": "FeTaMoO6", "space_group": "P4_2nm", "property": "band gap", "method": {"name": "HSE06, without phonons or spin–orbit coupling", "program": "dft", "known_error": "In our tests on 44 magnetic insulators of 3d metals, HSE06 missed the measured gap, mostly an edge of absorption, by 0.7 eV on average, and was usually too wide."}, "notes": ["Those differ slightly, which adds to the error of any difference between the runs, and can by itself fail a check.", "Whether the gap is direct is judged in the zone of the magnetic cell, which is twice as large as the crystal's primitive cell and folds its bands.", "Spin–orbit coupling, which is left out, may change this gap.", "An atomic sphere holds only a third to three quarters of a 4d or 5d ion's spin.", "The remaining notes are on the crystal's structure and ground state.", "The gap in r²SCAN+U may be too narrow, but a U on Mo or W can also open a gap in a crystal that is really a metal.", "r²SCAN+U can choose the wrong magnetic order, or give one to a crystal that really has none."], "caution": "Some of these results are doubtful; see the notes after them.", "values": {"band_gap_eV": 1.39, "gap_type": "direct", "least_direct_gap_eV": 1.39, "band_gap_with_spin_orbit_eV": null, "sizes_of_the_largest_moments_within_atomic_spheres_μB": {"Fe": 3.4, "Mo": 0.54}}, "structure": {"cell": {"a": 4.676, "c": 9.383}, "sites": [["Fe", "2a", 0, 0, 0], ["Ta", "2a", 0, 0, 0.3367], ["Mo", "2a", 0, 0, 0.6649], ["O", "4c", 0.1923, 0.1923, 0.4973], ["O", "4c", 0.2058, 0.2058, 0.8214], ["O", "4c", 0.2139, 0.2139, 0.1789]], "relaxed_in": "r²SCAN+U (U = 2.5 eV on Fe and 2.7 eV on Mo)", "starting_structure": "a calculated one from the Alexandria database"}, "ground_state": {"method": "r²SCAN+U", "program": "dft", "energy_above_hull_meV_per_atom": 51, "band_gap_eV": 0.94, "band_gap_with_spin_orbit_eV": 0.92, "magnetic_order": "antiferromagnetic"}, "notes_on_the_results": {"notes": ["HSE06 can hold up moments and open a false gap in a compound of a 4d or 5d metal that is really a metal, as many ruthenates and molybdates are.", "HSE06 with spin–orbit coupling isn't set up here for magnets. The change that the coupling makes in r²SCAN+U would leave a gap of 1.37 eV, but what it does to this partly filled shell there needn't hold in HSE06."]}, "run_times": {"this_property": ["HSE06 single point with band energies (36 atoms, 32 k-points, bands at 3 k-points, spin-polarised): 2.0 min on 32 vCPUs (AMD EPYC).", "PBEsol+U single point, 2 runs (36 atoms, 9 k-points, spin-polarised): 14 to 27 s each on 4 vCPUs (AMD EPYC).", "PBEsol+U search for the lowest filling of the orbitals (36 atoms, 9 k-points, spin-polarised, light settings): 1.9 min on 4 vCPUs (AMD EPYC).", "HSE06 single point with band energies (36 atoms, 32 k-points, bands at 3 k-points, spin-polarised): 5.5 min on 32 vCPUs (AMD EPYC).", "Together these used 4.2 vCPU-hours."]}}